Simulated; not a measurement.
{"formula": "PbF2", "space_group": "Fm-3m", "property": "surface energy and band edges", "of": {"face": "(1 1 0)", "termination": "half a plane of PbF2, with PbF2 at 2.09 Å beneath it as cut"}, "method": {"name": "r²SCAN on a slab, with HSE06 for the band edges that are marked so", "program": "dft", "known_error": "In our tests on ten faces, ionisation energies were on average 0.4 eV off in HSE06 and 0.8 in r²SCAN, and up to 1.1 and 1.7 too low (MgO), and seven faces' affinities 0.3 and 0.4 eV off on average, and up to 0.9 and 1.2; the surface energy is untested."}, "notes": ["The band edges are the crystal's own, and leave out the face's states in the gap.", "The cut leaves half of one plane on each side, and a face that ends in a whole plane can have very different values.", "The cut breaks 16.1 Pb–F (2.56 Å) bonds per nm², for the two new faces together.", "The slab is bare and stoichiometric. A learned potential (PET-OMat) chose its cut and starting positions, from which r²SCAN relaxed it, with its middle held. A reconstruction may have been missed.", "The remaining notes are on the crystal's structure and ground state.", "Without spin–orbit coupling, the gap in r²SCAN of a halide of Tl or Pb is typically about 10% too narrow.", "With spin–orbit coupling a gap in r²SCAN is usually too narrow, so it needn't be nearer the real one than the gap without."], "structure": {"cell": {"a": 5.921}, "sites": [["Pb", "4a", 0, 0, 0], ["F", "8c", 0.25, 0.25, 0.25]], "relaxed_in": "r²SCAN", "starting_structure": "a measured one from the Crystallography Open Database", "slab": {"atoms": 60, "thickness_A": 20.9, "surface_cell": {"a": 4.19, "b": 11.84, "gamma": 90.0}}}, "values": {"surface_energy_J_per_m2": 0.3, "ionisation_energy_eV": 6.76, "electron_affinity_eV": 1.83, "ionisation_energy_hse06_eV": 7.27, "electron_affinity_hse06_eV": 1.54, "gap_at_face_eV": 4.8, "filled_surface_states_above_valence_top_eV": 0.13, "tensile_surface_stress_averaged_over_directions_N_per_m": 0.3, "outer_atoms_move_out_from_slab_middle_A": {"Pb": -0.16, "F": -0.22}}, "ground_state": {"method": "r²SCAN", "program": "dft", "energy_above_hull_meV_per_atom": 0, "magnetic_order": "none"}, "notes_on_the_results": {"notes": ["The values leave out spin–orbit coupling, which takes the crystal's gap from 4.93 to 4.52 eV, and can move both band edges.", "Another cut of this face gives 0.28 J/m²."]}, "run_times": {"this_property": ["The learned potential PET-OMat, first guess at the structure, which DFT may not use (3 atoms): 10 s on 4 vCPUs (AMD EPYC).", "The learned potential PET-OMat, screening and relaxations of candidate slabs, 3 runs (at most 128 atoms): from 49 s (1 face) to 56 s (7 faces) on 16 vCPUs (AMD EPYC), summing to 2.6 min.", "r²SCAN relaxation in a fixed cell, 3 runs (cell with vacuum): from 16 s (15 atoms, 16 k-points, 4 steps) to 28 s (21 atoms, 12 k-points, 5 steps) on 4 vCPUs (Intel Xeon), summing to 60 s.", "r²SCAN relaxation in a fixed cell, 5 runs (cell with vacuum): from 17 s (30 atoms, 12 k-points, 5 steps) to 33 s (60 atoms, 8 k-points, 5 steps) on 16 vCPUs (Intel Xeon), summing to 2.3 min.", "r²SCAN single point, 13 runs: from 5 s (3 atoms, 200 k-points) to 53 s (30 atoms, 15 k-points, cell with vacuum) on 4 vCPUs (Intel Xeon), summing to 4.2 min.", "r²SCAN single point, 3 runs (cell with vacuum): from 15 s (60 atoms, 10 k-points) to 29 s (42 atoms, 15 k-points) on 16 vCPUs (Intel Xeon), summing to 70 s.", "r²SCAN single point with band energies, 4 runs (cell with vacuum): from 15 s (21 atoms, 25 k-points, bands at 16 k-points) to 50 s (60 atoms, 10 k-points, bands at 21 k-points) on 16 vCPUs (Intel Xeon), summing to 2.3 min.", "r²SCAN single point with band energies (3 atoms, 5×5×5 k-mesh, bands at 1 k-point): 5 s on 4 vCPUs (Intel Xeon).", "HSE06 single point with band energies, 2 runs (3 atoms, 5×5×5 k-mesh): 5 s (bands at 3 k-points) and 6 s (bands at 1 k-point) on 16 vCPUs (AMD EPYC).", "HSE06 single point, 4 runs (cell with vacuum): from 6 s (15 atoms, 9 k-points) to 37 s (42 atoms, 6 k-points) on 16 vCPUs, summing to 80 s.", "Together these used 3.0 vCPU-hours.", "These runs were for 4 cuts of its faces together."]}}